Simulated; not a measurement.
{"formula": "K3O(NO2)", "space_group": "I4cm", "property": "lattice thermal conductivity", "of": {"temperature_K": 300}, "method": {"name": "the phonons' Boltzmann equation with three-phonon, four-phonon and isotope scattering, and wave-like tunnelling between branches, on forces from r²SCAN", "program": "The DFT code, phono3py 4.13 and FourPhonon 1.3, with our own scripts for the force constants", "known_error": "In our tests near 300 K, some in PBEsol, crystals that were too anharmonic for this method or had imaginary modes came out at 0.3 to 4 times the measured value."}, "notes": ["An element's sites are numbered in the order in which the structure lists them.", "Wavevectors q are in the reciprocal axes of the conventional cell."], "caution": "Some of these results are doubtful; see the notes after them.", "structure": {"cell": {"a": 7.157, "c": 10.37}, "sites": [["K", "4a", 0, 0, 0], ["K", "8c", 0.1868, 0.6868, 0.2603], ["N", "4b", 0.5, 0, 0.0314], ["O", "4a", 0, 0, 0.2462], ["O", "8c", 0.1054, 0.6054, 0.9657]], "relaxed_in": "r²SCAN", "starting_structure": "a measured one from the Crystallography Open Database"}, "values": {"conductivity_W_per_m_K": null}, "ground_state": {"method": "r²SCAN", "program": "dft", "energy_above_hull_meV_per_atom": 22, "magnetic_order": "none"}, "notes_on_the_results": {"notes": ["The conductivity isn't settled, since the calculation gives its phonons a mean width of 52.8% of their frequencies, counting none as over 100%, which is too wide for the method, whose limit is 8%. That width may be the method's error, since the crystal has stiff bonds, with phonons up to 1250 cm⁻¹, and where such bonds swing, as in a molecular ion, this method can overstate four-phonon scattering. Without four-phonon scattering, whose calculated rates are unsure once they are so high, the mean width would be 7.6%. The fitted force constants give no imaginary phonon.", "The solution itself came to 0.79 W/(m K), as a mean over directions. That and the figures below may be far off, and count as no values. In our tests, crystals that were too anharmonic mostly came out at 0.4 to 0.9 times their measured conductivities, but CuI at 4 times. The force constants were fitted to the forces in 100 randomly displaced supercells, with Born charges found by perturbation theory with r²SCAN.", "By direction, the solution came to 0.82 W/(m K) in the plane of a and b, and 0.74 along c.", "The heat capacity is 1.84 MJ/(m³ K). In displacements as large as classical thermal motion's, the cubic forces are 22% of the harmonic ones. The strongest bonds set that figure, which says little of a loosely held atom. Over all the modes, most of which carry little heat, the phonons' widths are on average 52.8% of their frequencies, and would be 7.6% without four-phonon scattering. Four-phonon collisions make 47% of the scattering of those that carry the heat.", "Half of the heat is carried by phonons below 51 cm⁻¹, and nine tenths below 286, in a spectrum that reaches 1250 and whose widest gap runs from 325 to 802. Half is carried by free paths of over 0.95 nm, in modes that hold 2.0% of the heat capacity. Half is carried by phonons that are faster than 2.0 km/s, and half by those that live longer than 0.55 ps. These medians follow whichever modes still carry the heat, so more scattering can raise them.", "By frequency, in steps of 50 cm⁻¹ from zero, the shares of the heat are 49, 9, 3, 10, 2 and 22%, with 5% above 300. By branch, counted from the lowest at each wavevector, the first 6 carry 18, 21, 13, 1, 2 and 0%, and the other 36 together 45%.", "These are the 8 modes with the largest shares of the heat on this mesh of 490 wavevectors, each with its number of equivalent wavevectors, its frequency, speed and lifetime, and their joint share: branch 3 at q = (1/7, 0, 0), ×4, 26 cm⁻¹, 3.9 km/s, 2.1 ps, 4.1%; branch 2 at q = (1/7, 0, 1/5), ×8, 23 cm⁻¹, 2.4 km/s, 3.0 ps, 3.7%; branch 1 at q = (1/7, 0, 1/5), ×8, 22 cm⁻¹, 2.3 km/s, 3.2 ps, 3.5%; branch 2 at q = (1/7, 0, 0), ×4, 17 cm⁻¹, 2.4 km/s, 4.6 ps, 3.5%; branch 3 at q = (1/7, 1/7, 0), ×4, 40 cm⁻¹, 3.9 km/s, 1.7 ps, 2.8%; branch 1 at q = (1/7, 0, 0), ×4, 15 cm⁻¹, 2.2 km/s, 4.3 ps, 2.6%; branch 3 at q = (0, 0, 1/5), ×2, 32 cm⁻¹, 4.6 km/s, 1.8 ps, 2.2%; branch 3 at q = (1/7, 0, 1/5), ×8, 39 cm⁻¹, 3.9 km/s, 0.58 ps, 1.9%. The modes nearest Γ also stand for the longer waves that the mesh misses, so their shares, and those of the lowest frequencies, depend on the mesh. The four-phonon rates are sampled at random, so the lifetime and share of a mode that is scattered mostly that way can be far off.", "It would be 38% higher without four-phonon scattering, the same with one isotope of each element, and the same by relaxation times, which treat every collision as resisting the flow. Tunnelling between modes gives 76% of it, or 0.60 W/(m K), which is left out of the shares of the heat above. Our own correction for the longest sound waves, which phono3py's mesh samples poorly, gives 3% of the conductivity. In grains of 100 nm, whose walls scatter every phonon, it is 0.78 W/(m K), or 99% as much. That includes 0.60 W/(m K) of tunnelling, which was calculated again with the walls' scattering added to the modes' widths. Of the heat in those grains, tunnelling aside, half is carried below 58 cm⁻¹ and nine tenths below 287, and the lowest three branches carry 50%. With tunnelling, the conductivity within such a grain is 0.81 W/(m K) along a, 0.81 along b and 0.73 along c. Tunnelling isn't calculated again for the mean values without four-phonon scattering and with one isotope of each element, but is held at 0.60 W/(m K).", "By the fitted force constants, the lowest optical mode at Γ is 50 cm⁻¹, with 93% of its kinetic energy on K (56% on K2 and 36% on K1); and the lowest mode of the waves that double the cell, at q = (1/2, 1/2, 0), is 44 cm⁻¹, moving the atoms mostly perpendicular to c, with 71% of its kinetic energy on K (44% on K1 and 27% on K2) and 29% on O (17% on O2 and 12% on O1). A mode can be low because its atoms are heavy, so these shares needn't show which atom is held most loosely.", "At 300 K its phonons are strongly damped. Heat then also shifts their frequencies, which is left out, and can change the value by a third or more. The widths and the four-phonon share may be too high, and the conductivity too low, since the crystal has stiff bonds, with phonons up to 1250 cm⁻¹, and where such bonds swing, as in a molecular ion, this method can overstate four-phonon scattering.", "A separate calculation of its harmonic spectrum, by frozen waves, found no imaginary mode at its own wavevectors.", "The remaining notes are on the crystal's structure and ground state.", "In r²SCAN, a gap as narrow as this crystal's is often half the real one, or less."]}, "run_times": {"this_property": ["Drawing of randomly displaced supercells: 1 s on 4 vCPUs (AMD EPYC).", "r²SCAN single point, 104 runs: from 15 s (42 atoms, 24 k-points) to 1.7 min (70 atoms, 50 k-points) on 16 vCPUs (AMD EPYC), summing to 51 min.", "r²SCAN DFPT permittivity and Born charges with their ground state (14 atoms, 144 k-points, further k-points of its own for the field's response): 37 s on 16 vCPUs (AMD EPYC).", "phono3py and FourPhonon, phonon Boltzmann transport with three-phonon scattering and randomly sampled four-phonon processes, after a fit of force constants to given forces (14 atoms, 490 three-phonon q-points): 3.3 min on 16 vCPUs (AMD EPYC).", "Together these used 15 vCPU-hours."]}}